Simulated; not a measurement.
{"formula": "C11H15Cl2NO2", "space_group": "P2_1", "property": "relaxed structure and formation energy", "method": {"name": "r²SCAN+rVV10", "program": "dft", "known_error": "On molecular and organic crystals with hydrogen in our tests, none with a Hubbard U, it put 14 formation energies 0.1 eV per atom below their measured enthalpies, and made volumes 5% too small, on average. Its competing phases and elements may have used any of our builds. Put on one zero, their energies agreed within 0.13 meV per atom in nine of ten, but about one magnetic run in fifty ended in another state."}, "notes": ["The hull is built from a list of measured and predicted phases of these elements, in the same method. Most of those were relaxed by a learned potential and then loosely by DFT, which in a few left the potential's cell as it was.", "The formation energy leaves out zero-point energy, which matters with so much hydrogen, and in our tests those of compounds rich in N–H bonds lay 0.06 to 0.19 eV per atom below their measured enthalpies.", "The cohesive energy is relative to free atoms, and not to free molecules.", "An organic compound can lie far above the hull and still keep, since its bonds change only over high barriers.", "The groups are judged by their atoms' distances, and leave out bonds to metals.", "A label such as C1 counts that element's sites, in the structure's order.", "The formation energy is relative to graphite, H₂ molecules, O₂ molecules, N₂ molecules and Cl₂ molecules.", "Our list of phases has no other structure of this formula, so none was compared.", "In a crystal of molecules, the gap in r²SCAN+rVV10 was typically 35 to 45% narrower than by G₀W₀ in our tests."], "structure": {"cell": {"a": 7.163, "b": 6.004, "c": 14.088, "beta": 88.39}, "sites": [["C", "2a", 0.0995, 0, 0.2049], ["C", "2a", 0.1154, 0.4812, 0.7873], ["C", "2a", 0.1347, 0.393, 0.6113], ["C", "2a", 0.182, 0.1972, 0.2564], ["C", "2a", 0.1753, 0.2501, 0.8207], ["C", "2a", 0.1823, 0.5307, 0.6868], ["C", "2a", 0.1831, 0.4477, 0.518], ["C", "2a", 0.2815, 0.6434, 0.5002], ["C", "2a", 0.2838, 0.7235, 0.6665], ["C", "2a", 0.333, 0.7819, 0.5737], ["C", "2a", 0.3729, 0.238, 0.8527], ["H", "2a", 0.0559, 0.2411, 0.6243], ["H", "2a", 0.0874, 0.9167, 0.0587], ["H", "2a", 0.0855, 0.1861, 0.8785], ["H", "2a", 0.1139, 0.3525, 0.2366], ["H", "2a", 0.1609, 0.8458, 0.2309], ["H", "2a", 0.157, 0.1788, 0.0784], ["H", "2a", 0.1438, 0.3401, 0.4602], ["H", "2a", 0.1607, 0.1285, 0.7633], ["H", "2a", 0.1658, 0.1732, 0.3327], ["H", "2a", 0.1752, 0.6062, 0.8342], ["H", "2a", 0.2999, 0.9624, 0.0993], ["H", "2a", 0.331, 0.2109, 0.2392], ["H", "2a", 0.3266, 0.8291, 0.7245], ["H", "2a", 0.4099, 0.9332, 0.5586], ["H", "2a", 0.4602, 0.544, 0.0824], ["O", "2a", 0.4068, 0.0488, 0.8977], ["O", "2a", 0.4895, 0.3827, 0.8378], ["N", "2a", 0.1628, 0.0154, 0.1028], ["Cl", "2a", 0.1963, 0.51, 0.0351], ["Cl", "2a", 0.3459, 0.7173, 0.3841]], "relaxed_in": "r²SCAN+rVV10", "before_relaxation": {"source": "a measured one from the Crystallography Open Database", "space_group": "P2_1", "cell": {"a": 7.343, "b": 6.158, "c": 14.25, "beta": 90.83}, "sites": [["C", "2a", 0.0952, 0, 0.2074], ["C", "2a", 0.1159, 0.4853, 0.7888], ["C", "2a", 0.1356, 0.3971, 0.6143], ["C", "2a", 0.1794, 0.1895, 0.2614], ["C", "2a", 0.1806, 0.2628, 0.8244], ["C", "2a", 0.1809, 0.5325, 0.6896], ["C", "2a", 0.1854, 0.449, 0.5234], ["C", "2a", 0.28, 0.6366, 0.5073], ["C", "2a", 0.2795, 0.7197, 0.6704], ["C", "2a", 0.3294, 0.7733, 0.5803], ["C", "2a", 0.3773, 0.2544, 0.8541], ["H", "2a", 0.0697, 0.2671, 0.6255], ["H", "2a", 0.09, 0.9347, 0.063], ["H", "2a", 0.1051, 0.2203, 0.8784], ["H", "2a", 0.1201, 0.3251, 0.2419], ["H", "2a", 0.148, 0.8637, 0.236], ["H", "2a", 0.152, 0.1587, 0.08], ["H", "2a", 0.154, 0.3551, 0.4728], ["H", "2a", 0.1597, 0.1543, 0.7741], ["H", "2a", 0.1623, 0.1677, 0.3288], ["H", "2a", 0.166, 0.5947, 0.829], ["H", "2a", 0.285, 0.9867, 0.1056], ["H", "2a", 0.3098, 0.1977, 0.2483], ["H", "2a", 0.3135, 0.8132, 0.7207], ["H", "2a", 0.3966, 0.9021, 0.5686], ["H", "2a", 0.466, 0.5717, 0.093], ["O", "2a", 0.4169, 0.0647, 0.8941], ["O", "2a", 0.4861, 0.3989, 0.8441], ["N", "2a", 0.1544, 0.0195, 0.107], ["Cl", "2a", 0.1847, 0.5139, 0.0439], ["Cl", "2a", 0.3413, 0.706, 0.3923]]}}, "values": {"formation_energy_eV_per_atom": -0.317, "energy_above_hull_meV_per_atom": 144, "cohesive_energy_eV_per_atom": 4.61, "band_gap_eV": 4.35, "gap_is_direct": true, "least_direct_gap_eV": 4.35, "density_g_per_cm3": 1.45, "volume_Å3_per_atom": 9.77, "magnetic_order": "none", "covalent_groups_of_non_metals_per_formula_unit": {"C11H15ClNO2": 1}, "dimensions_of_bonding": 0, "is_polar": true, "nearest_neighbours_Å": {"H–O": 1.0, "H–N": 1.02, "C–H": 1.08, "C–O": 1.22, "C–C": 1.39, "C–Cl": 1.74, "H–Cl": 2.03}, "neighbours": {"C1": "1 H at 1.09 Å, 1 N at 1.50 Å and 2 C at 1.52 and 1.54 Å", "C2": "1 H at 1.10 Å and 3 C (1 at 1.51, 1 at 1.53 and 1 at 1.54 Å)", "C3, C7, C9 and C10": "1 H at 1.08 to 1.09 Å and 2 C at 1.39 to 1.40 Å (C–C–C 119 to 121°)", "C4": "3 H at 1.09 Å and 1 C at 1.52 Å", "C5": "2 H at 1.09 and 1.10 Å (104° apart) and 2 C at 1.50 and 1.53 Å (C–C–C 114°)", "C6": "3 C (1 at 1.39, 1 at 1.40 and 1 at 1.51 Å)", "C8": "2 C at 1.39 Å (121° apart) and 1 Cl at 1.74 Å", "C11": "2 O at 1.22 and 1.33 Å (124° apart) and 1 C at 1.50 Å", "H1, H3, H4, H5, H7, H8, H9, H10, H12, H13 and H14": "1 C at 1.08 to 1.10 Å", "H2": "1 N at 1.02 Å, facing 1 Cl at 2.52 Å (N–H···Cl 130°)", "H6": "1 N at 1.04 Å, facing 1 Cl at 2.10 Å (N–H···Cl 170°)", "H11": "1 N at 1.03 Å, facing 1 O at 1.83 Å (N–H···O 148°)", "H15": "1 O at 1.00 Å, facing 1 Cl at 2.03 Å (O–H···Cl 175°)", "O1": "1 H at 1.00 Å and 1 C at 1.33 Å", "O2": "1 C at 1.22 Å", "N": "3 H (1 at 1.02, 1 at 1.03 and 1 at 1.04 Å) and 1 C at 1.50 Å", "Cl1": "1 H at 2.03 Å", "Cl2": "1 C at 1.74 Å"}, "lowest_mixture_of_other_formulas": [{"formula": "C", "share_of_atoms": 0.306}, {"formula": "CH4", "space_group": "I-43m", "share_of_atoms": 0.242, "formation_energy_eV_per_atom": -0.258, "structure_is_from": "the Materials Project"}, {"formula": "NH4Cl", "space_group": "P-43m", "share_of_atoms": 0.194, "formation_energy_eV_per_atom": -0.706, "structure_is_from": "the Materials Project"}, {"formula": "(H3O)Cl·2H2O", "space_group": "Cc", "share_of_atoms": 0.177, "formation_energy_eV_per_atom": -1.036, "structure_is_from": "the Materials Project"}, {"formula": "(H3O)Cl", "space_group": "R3m", "share_of_atoms": 0.081, "formation_energy_eV_per_atom": -0.969, "structure_is_from": "the Materials Project"}], "energy_above_that_mixture_meV_per_atom": 144}, "measured": ["Measured at 200 K: a = 7.343 Å, b = 6.158 Å, c = 14.250 Å and β = 90.83° (Spiess et al., Organic & biomolecular chemistry, 2007; COD 7151155). The relaxed volume is 6.0% smaller. In the measured cell, the relaxed fractional coordinates put every atom but H within 0.16 Å of its measured place, and every H within 0.28 Å. A measured place of H is often rough, above all where it was found with X-rays, which hardly see H and put it too near the atom that it is bonded to."], "notes_on_the_results": {"notes": ["DFT reaches this structure both by itself and after a learned potential has taken the relaxation's first steps. No distortion of lower symmetry was looked for, except any that an order of spins or orbitals brings, so the crystal may be unstable against one.", "Its volume ends 6% smaller than in the measured structure from which it began. The calculation leaves out thermal and zero-point expansion.", "The strongest bonds, judged by their lengths, form separate C₁₁H₁₅O₂NCl groups and single Cl atoms, and the shortest contact between those is H–O at 1.83 Å. That joins two of one kind of part, and not parts of different kinds. Between atoms other than H it is O–N at 2.77 Å.", "No moments survive from a start with parallel spins.", "The band gap is direct, at the zone-boundary point k = (0, 0, 0.5). Here k is in the reciprocal axes of the conventional cell."]}, "run_times": {"relaxation_and_ground_state": ["The learned potential PET-MAD, first guess at the structure, which DFT may not use (62 atoms): 31 s on 4 vCPUs (Intel Xeon).", "r²SCAN+rVV10 single point, 2 runs (62 atoms, 18 k-points, spin-polarised): 23 s each on 16 vCPUs (AMD EPYC).", "r²SCAN+rVV10 relaxation, 4 runs (62 atoms): from 13 s (18 k-points, 2 steps) to 54 s (18 k-points, 16 steps) on 16 vCPUs (AMD EPYC), summing to 2.2 min.", "r²SCAN+rVV10 single point with band energies, 2 runs (62 atoms, 18 k-points): 14 s (bands at 5 k-points) and 35 s (bands at 57 k-points) on 16 vCPUs (AMD EPYC).", "Together these used 63 vCPU-minutes."]}}